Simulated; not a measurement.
{"formula": "Sr3InAlO6", "space_group": "R-3c", "property": "relaxed structure and formation energy", "method": {"name": "r²SCAN", "program": "dft", "known_error": "On oxides and halides in our tests, it missed measured formation enthalpies by 0.07 eV per atom and volumes by 1% on average. Its competing phases and elements may have used one too. Put on one zero, their energies agreed within 0.13 meV per atom in nine of ten, but about one magnetic run in fifty ended in another state."}, "notes": ["A learned potential took the relaxation's first steps, and DFT finished it. No distortion of lower symmetry was looked for, except any that an order of spins or orbitals brings, so the crystal may be unstable against one.", "The hull is built from a list of measured and predicted phases of these elements, in the same method. Most of those were relaxed by a learned potential and then loosely by DFT, which in a few left the potential's cell as it was.", "Our list of phases has no other structure of this formula, so none was compared.", "The gap in r²SCAN is typically 20 to 30% too narrow, by our tests."], "values": {"formation_energy_eV_per_atom": -2.852, "energy_above_hull_meV_per_atom": 9, "cohesive_energy_eV_per_atom": 5.44, "band_gap_eV": 3.56, "gap_is_direct": false, "least_direct_gap_eV": 3.65, "density_g_per_cm3": 5.59, "volume_Å3_per_atom": 13.51, "magnetic_order": "none", "dimensions_of_bonding": 3, "is_polar": false, "nearest_neighbours_Å": {"Al–O": 1.95, "In–O": 2.2, "Sr–O": 2.53}, "neighbours": {"Sr": "8 O at 2.53 to 2.72 Å", "In": "6 O at 2.20 Å [distorted InO₆ trigonal prism]", "Al": "6 O at 1.95 Å [AlO₆ octahedron, angles 87 to 93°]", "O": "1 Al at 1.95 Å, 1 In at 2.20 Å (Al–O–In 83°) and 4 Sr at 2.53 to 2.72 Å"}, "shortest_distances_of_other_pairs_Å": {"In–Al": 2.76, "Sr–Al": 3.22, "Sr–In": 3.52, "Sr–Sr": 3.59}, "lowest_mixture_of_other_formulas": [{"formula": "Sr10Al6O19", "space_group": "C2/c", "share_of_atoms": 0.53, "formation_energy_eV_per_atom": -3.199, "structure_is_from": "the Materials Project"}, {"formula": "SrIn2O4", "space_group": "Pnma", "share_of_atoms": 0.318, "formation_energy_eV_per_atom": -2.242, "structure_is_from": "the Materials Project"}, {"formula": "SrO", "space_group": "Fm-3m", "share_of_atoms": 0.151, "formation_energy_eV_per_atom": -2.976, "structure_is_from": "the Materials Project"}], "energy_above_that_mixture_meV_per_atom": 9}, "structure": {"cell": {"a": 9.662, "c": 11.027}, "sites": [["Sr", "18e", 0.364, 0, 0.25], ["In", "6a", 0, 0, 0.25], ["Al", "6b", 0, 0, 0], ["O", "36f", 0.0201, 0.1694, 0.3922]], "relaxed_in": "r²SCAN", "before_relaxation": {"source": "a guess, made by putting other elements into another crystal's structure, and relaxing or resizing it with learned potentials", "space_group": "R-3c", "cell": {"a": 9.669, "c": 11.002}, "sites": [["Sr", "18e", 0.3632, 0, 0.25], ["In", "6a", 0, 0, 0.25], ["Al", "6b", 0, 0, 0], ["O", "36f", 0.0202, 0.1691, 0.3923]]}}, "notes_on_the_results": {"notes": ["Through its 8 O, Sr shares faces with 4 Sr and 2 Al, edges with 4 Sr and 3 In, and corners with 4 Sr, 2 In and 2 Al. Through its 6 O, In shares faces with 2 Al, edges with 9 Sr, and corners with 6 Sr. Through its 6 O, Al shares faces with 6 Sr and 2 In, and corners with 6 Sr.", "The formation energy is relative to fcc Sr (ferromagnetic in r²SCAN, unlike the real metal; the moments lower that metal by about 8 meV per Sr atom), tetragonal In, fcc Al and O₂ molecules.", "The relaxed crystal is itself among the listed phases, one built by analogy with a form of Sr₃NiInO₆.", "No moments survive from a start with parallel spins.", "The band gap is indirect, from the zone-boundary point k = (0.5, 0.5, 0) to Γ. The least direct gap lies at Γ. Here k is in the reciprocal axes of the conventional cell."]}, "run_times": {"relaxation_and_ground_state": ["The learned potential PET-MAD, first guess at the structure, which DFT may not use (22 atoms): 9 s on 4 vCPUs (Intel Xeon).", "r²SCAN single point, 2 runs (22 atoms): 16 s (32 k-points, spin-polarised) and 18 s (128 k-points) on 4 vCPUs (AMD EPYC).", "r²SCAN relaxation (22 atoms, 32 k-points, 5 steps): 19 s on 4 vCPUs (AMD EPYC).", "r²SCAN single point with band energies (22 atoms, 32 k-points, bands at 42 k-points): 7 s on 16 vCPUs (AMD EPYC).", "r²SCAN single point with band energies, 2 runs (22 atoms, 32 k-points): 17 s (bands at 25 k-points) and 18 s (bands at 24 k-points) on 4 vCPUs (AMD EPYC).", "Together these used 8.3 vCPU-minutes."]}}